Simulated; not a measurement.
{"formula": "LaAuO2", "space_group": "P6_3/mmc", "property": "Bader charges", "method": {"name": "r²SCAN, with Bader's analysis of the density", "program": "our DFT code", "known_error": "In our tests on over 100 crystals, our DFT code's and VASP's mean charges of an element differed by 0.01 e in the median, and by about 0.3 e at most, in perchlorates, where our DFT code's match a calculation with all the electrons."}, "notes": ["A Bader charge is not an oxidation state: in a salt it's usually smaller, and in an alloy it also counts how the atoms share the space.", "Our own script averages the atoms' charges, and gives any maximum of the density on a bond between two like atoms of a non-metal or metalloid to those atoms.", "The values leave out spin–orbit coupling.", "The remaining notes are on the crystal's structure and ground state.", "In our tests on compounds of Rh, Ir, Pd, Pt or Au with oxygen or a halogen, the gap in r²SCAN was typically 30 to 50% narrower than HSE06's, which may itself be too wide.", "With spin–orbit coupling a gap in r²SCAN is usually too narrow, so it needn't be nearer the real one than the gap without."], "values": {"mean_charges_e": {"La": 2.16, "Au": 0.3, "O": -1.23}, "mean_basin_volumes_Å3": {"La": 19.4, "Au": 30.1, "O": 14.0}}, "structure": {"cell": {"a": 3.882, "c": 11.889}, "sites": [["La", "2a", 0, 0, 0], ["Au", "2c", "1/3", "2/3", 0.25], ["O", "4f", "1/3", "2/3", 0.0817]], "relaxed_in": "r²SCAN", "starting_structure": "a calculated one from the Materials Project"}, "ground_state": {"method": "r²SCAN", "program": "our DFT code", "energy_above_hull_meV_per_atom": 62, "magnetic_order": "none"}, "run_times": {"this_property": ["Our DFT code, r²SCAN single point with Bader charges (8 atoms, 400 k-points): 13 s on 4 vCPUs (Intel Xeon)."]}}